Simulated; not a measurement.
{"formula": "WRhIr2", "space_group": "Amm2", "property": "plasma frequency and Fermi velocity", "method": {"name": "r²SCAN", "program": "The DFT code and BoltzTraP2 26.3.1", "known_error": "In our tests on 28 metals, its plasma frequencies missed the measured ones by 13% in the median and were mostly too high, most of all in the magnets Fe and FeSn, at 1.7 and 2.6 times the measured."}, "notes": ["BoltzTraP2 interpolated the bands from 806 irreducible k-points. The sums over the Fermi surface are at 300 K, without spin–orbit coupling. The plasma frequency is Drude's, unscreened. All electrons are taken to have one mean free path λ, which isn't calculated. Correlations that make electrons heavier are left out."], "structure": {"cell": {"a": 4.38, "b": 5.489, "c": 9.523}, "sites": [["W", "2a", 0, 0, 0], ["W", "2b", 0.5, 0, 0.3346], ["Rh", "4d", 0, 0.2489, 0.2508], ["Ir", "2a", 0, 0, 0.5016], ["Ir", "2b", 0.5, 0, 0.8345], ["Ir", "4e", 0.5, 0.2491, 0.5856]], "relaxed_in": "r²SCAN", "starting_structure": "a calculated one from the Open Quantum Materials Database"}, "values": {"plasma_frequency_eV": 4.46, "rms_fermi_velocity_1e5_m_per_s": 4.27, "resistivity_times_mean_free_path_1e-16_ohm_m2": 11.4, "lowest_plasma_frequency_eV": 4.2, "highest_plasma_frequency_eV": 4.61, "resistivity_times_mean_free_path_along_best_axis_1e-16_ohm_m2": 10.4, "resistivity_times_mean_free_path_along_worst_axis_1e-16_ohm_m2": 12.9}, "ground_state": {"method": "r²SCAN", "program": "dft", "energy_above_hull_meV_per_atom": 0, "magnetic_order": "none"}, "notes_on_the_results": {"notes": ["The plasma frequency is 4.61 eV along a, 4.55 along b and 4.20 along c, with a root mean square of 4.46. On their own k-mesh, these sums have 0.60 states per eV and atom at the Fermi level.", "The resistivity times λ is 10.4 × 10⁻¹⁶ Ω m² along a, 11.1 along b and 12.9 along c, with a harmonic mean of 11.4."]}, "run_times": {"this_property": ["r²SCAN single point with band energies (8 atoms, 441 k-points, bands at 125 k-points): 23 s on 4 vCPUs (AMD EPYC).", "r²SCAN single point with band energies, 4 runs (8 atoms, 441 k-points): from 16 s (bands at 320 k-points) to 23 s (bands at 806 k-points) on 16 vCPUs (AMD EPYC), summing to 77 s.", "BoltzTraP2, band interpolation and Boltzmann transport, 3 runs (8 atoms, 8 bands): from 8 s (125 irreducible k-points) to 11 s (806 irreducible k-points) on 4 vCPUs (Intel Xeon), summing to 27 s.", "Together these used 24 vCPU-minutes."]}}